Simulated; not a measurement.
{"film": "RuAl", "face": "RuAl(100)", "precursor": "RuO4", "co_reactants": ["Al(CH3)3", "H2"], "about": "A calculated cycle of thermal atomic layer deposition (ALD), in growth on one face of the film itself, so it says nothing of nucleation on another material. Its values are calculated, and use a measurement only where they say so. The precursor and the process may never have been tried, and volatility wasn't calculated. * marks an adsorbed species, (g) a gas and (s) a solid. Formulas show which atoms are joined, and no multiple bonds.", "caveat": "In rev-vdW-DF2's tests of this slab with Cl, CO and an adatom, a finer k-mesh than the energies' moved an energy of adsorption by up to 0.02 eV (0.9%), a wider cell (where the site was the same) by 0.02 eV (0.9%), and more held layers by 0.02 eV (1.2%), where the percentages are of those energies' mean size.", "series": ["Thermal ALD on RuAl(100) with Al(CH3)3 and then H2, in which the metal's precursor changes", "Thermal ALD on RuAl(100) from RuO4, in which the co-reactant changes", "Thermal ALD from RuO4 and Al(CH3)3 and then H2, in which the film or its face changes"], "conditions": "RuO4 at 10 Pa for 2 s, then Al(CH3)3 at 100 Pa for 10 s, then H2 at 100 Pa for 10 s, each followed by 5 s in vacuum. Single Al(CH3)3 units are in equilibrium with larger molecules, which are taken to land as such units with no barrier.", "method": {"slab": "The slab was cut from the crystal at rev-vdW-DF2's lattice (a = 2.993 Å), and is 8.8 Å thick, with its lowest 57% of atoms held and Al outermost. In rev-vdW-DF2 it had the lowest surface energy of 8 endings of 5 low-index faces that aren't polar, each in its smallest cell, at chemical potentials midway between those of the film's equilibria with its two neighbouring solids.", "dft": "Plane-wave PAW DFT in our DFT code. Each adsorbed fragment and each step was calculated alone on a slab about 11 to 14 Å wide. Learned potentials proposed poses and paths, and rev-vdW-DF2 gave the structures and the adsorbates' harmonic vibrations. r²SCAN+rVV10, optB88-vdW and RPBE are single points on those. optB88-vdW is close kin to rev-vdW-DF2, so their agreement shows little. RPBE has no dispersion, and can leave a molecule unbound on those structures, which acts as a false barrier to its landing, so its kinetics means little for bulky precursors.", "network": "The steps were listed by rule: the loss of each ligand, the scissions of small fragments, chosen transfers of H and of ligands, and the ways to volatile products. A step outside that list may be faster. A metal complex or silane that any of our cycles doses is taken only in the pose in which it lands, even where a step makes it on the face. Some have a form that is lower by 0.2 to about 2 eV, so such a step can be far too slow. No step here joins C* to C2*, which can matter. The co-reactant by itself runs on all this cycle's steps, which depend on the precursor's ligands, so its own deposit, and whether growth counts as self-limited, can differ greatly between cycles on one face.", "rates": "Harmonic transition-state theory, on the adsorbates' own modes less a saddle's lowest, with those under 50 cm⁻¹ raised to that, and ideal gases with their full entropy. There's no tunnelling, and equivalent paths count once. Diffusion and a molecule's landing in its adsorbed state are assumed to have no barrier. An atom joins or leaves a solid, with no barrier, as a bare adatom. On a flat face a lone one usually lies well above the solid, so the last ligand may leave more easily at a real step or island. A metal atom can also do so with one of the face's O, as at a kink, and in a further run with one halogen. Either can give etching, which may or may not be real. Where DFT's layers of a compound film's own elements, or of Al or Zn, gather into islands, atoms also pass straight between those and the solids, which can speed etching as well as growth, though a step's values are a lone adatom's. Other atoms first have to leave theirs.", "simulation": "Our own mean-field rate equations, with 15 sites a nm² and nothing fitted to measurements, ran from the clean face for up to 100 cycles. Residues can go on building up for thousands, so even a growth that isn't marked as still changing may later fall, or stop. By-products never return, one with a metal, Si or B but no C or H leaves no faster than its vapour pressure in that functional allows (where it isn't also a reactant, and the calculated solids and 100 Pa of O2 can make it up; RPBE's is often many powers of ten above the others', and can give false etching), and the face keeps its structure. In a cycle, residues stay on top and block the face, and a solid that their chemical potentials favour is only noted. The precursor was also run by itself, on the steps that all its cycles on this face share, and once more with its metal's carbides, nitrides, oxides and phosphides free to grow and one atomic layer of the film within reach. Any carbon of its own can also become graphite, with no barrier, in a third such run, and in no other. In those three its own O, and its N except on a nitride, are crowded as its other fragments are. No other solid has a surface of its own, so the model can miss the growth of an oxide that ends a real window. The cycles ended sooner only where they repeated exactly, or were very slow to integrate. Any others are marked as still changing if their deposit varied by over 5% plus 0.005 atoms a nm² in the last 30, unless they swing. A swing's mean can depend on the time steps. The metal and each calculated compound of the film's two elements can grow, with no barrier to nucleation or to mixing, though a bare metal atom reaches a compound only through its pure solid, and one atomic layer of the earlier film can react in each cycle, or in the whole of a reactant's run by itself. Many windows rest on that depth. Bare foreign adatoms that are under 1e-20 a site name no solid, unless the face also holds islands of them, or bare carbon chains.", "crowding": "A fragment's binding weakens as in DFT's layers of it, or of one with the same two or more atoms other than H, and steeply beyond the densest, which a small cell can make too sharp for a large ligand. Any other, and NH3, is raised by the layer's spreading pressure times its van der Waals footprint, and if it's volatile by at most its binding. Any attraction in DFT's layers is left out, unless single atoms gather into islands. A gas with a calculated vapour pressure counts as volatile above 1e-4 Pa, a sharp switch that can itself start or stop the growth. Only this cycle's own layers lend their curves, so another cycle on this face may crowd the same fragment differently. A molecule that may lie on top of the layer takes almost no room, so one that evaporates slowly can pile up past a layer. A metal complex's saddle is raised as its reactants are, and any other by the mean of its two sides. There are no hydrogen bonds between unlike species, so NH3 and H2O are hindered too much. In 5678 of our rev-vdW-DF2 calculations of a fragment or a saddle in a layer of another, made after this rule was chosen, the mean rise was 0.52 eV, and 0.80 eV by this rule, whose mean error was 0.50 eV (77% of the rises' mean size). 40% of those layers were of O, CO, Cl or F, and 75% on pure metals. A full layer can jam, since a step's products need their whole size in it, which can give a false lack of growth. Growth can be very sensitive to those sizes: making one residue 7% smaller cut one cycle's a hundredfold, and giving fragments that differ only in H their own sizes, in place of one, moved some onsets by over 200 K, in several functionals alike. The model also assumes that H crowds only H, that bare metal atoms crowd only each other, that a co-reactant's own O, N, halogen, Si, B, Al or Zn species crowd only each other (but for O beside a halide or oxide precursor), and that all the rest crowd each other. In DFT's layers those groups do crowd each other. The assumption stands in for a real layer's defects and for reactions on top of it, so the groups' amounts can add up to more than a real face holds. One further run has a single group."}, "checks_against_measurements": ["This model missed our pass mark against published processes (70% of each outcome right, and temperatures within 50 K, better than guessing their median and 75% in order). So did an earlier version, whose cases guided its changes. It ran at its own doses, on flat faces, and is fitted to no case, but wasn't built blind to any. Growth counted, self-limited or not, at any temperature that the paper tried, unless one foreign solid stayed favoured. The figures are rev-vdW-DF2's. Its new cases are too few for a pass. Of 6 processes that grew the metal, it grew it in 3, but all of those are just old cases with one more dose. In 6 that grew an oxide or a nitride, it grew no metal, but nothing else either. For 7 precursors, its temperatures of decomposition were a mean 219 K from the published ones (42% of the absolute temperature; +162 K with its sign), or 120 K (23%; +40 K) if their carbon can become graphite, against 85 K for guessing their median. Many of the published ones are only upper bounds, and one is disputed. On the old cases, which are no test of the changes, it grew the metal in 19 of the 24 that did (RPBE in 4, and rev-vdW-DF2 in 2 if every adsorbate crowds every other), and wrongly in 3 of the 11 that didn't. It was off by 78 K (16%; +58 K) in 18 lowest reported temperatures of growth, against 47 K for guessing, and by 267 K (50%; +255 K) in 8 of decomposition, or 126 K (24%; +37 K) with graphite, against 86 K. Temperatures outside 50 to 650 °C count as those ends, and without graphite 9 of the 15 precursors didn't decompose below 650 °C. Most of the processes that grew the metal burn the ligands of Ru, Rh or Ir, and none confirms the model's growth from a chloride, or of a silicide or an aluminide.", "Against the tabulated enthalpies of 26 whole reactions of 12 precursors (halides, carbonyls and RuO₄), for each molecule of precursor, the mean absolute error was 1.57 eV (47% of the mean size) in rev-vdW-DF2, 1.59 (47%) in r²SCAN+rVV10, 1.94 (57%) in optB88-vdW and 1.76 (52%) in RPBE. Every one was too far uphill in every method, so the methods' spread doesn't show this error. VASP repeated three of them in all but RPBE, and was a further 0.05 to 0.36 eV uphill (2% to 13% of the error). In rev-vdW-DF2, 93 differences between them of over 0.3 eV (5.1 on average) were 15% off, and 95% had the right sign. So rev-vdW-DF2 missed our pass mark (0.5 eV and 15%). For 3 that burn two precursors' ligands, the mean absolute error was 5.53 eV (8.9% of the mean size) in rev-vdW-DF2, 4.46 (7.1%) in r²SCAN+rVV10, 5.67 (9.1%) in optB88-vdW and 4.88 (7.8%) in RPBE. So rev-vdW-DF2 missed our pass mark (the same).", "Against 15 barriers of small molecules on Ru, Rh, Ir and NiAl, derived from measurements (three are those of functionals that match molecular beams, one of them RPBE), the mean absolute error was 0.41 eV (46% of the mean size) in rev-vdW-DF2, 0.50 (55%) in r²SCAN+rVV10, 0.35 (39%) in optB88-vdW and 0.16 (18%) in RPBE. On average rev-vdW-DF2 put the 7 from the gas 0.56 eV (77%) too low, the 5 splittings on the surface 0.29 eV (31%) too low and the 3 recombinations 0.28 eV (22%) too high. In rev-vdW-DF2, 29 differences between them of over 0.2 eV (0.87 on average) were 58% off, and 86% had the right sign. So rev-vdW-DF2 missed our pass mark (0.2 eV and 25%, with differences under 50% off and 85% right in sign). RPBE met it. Trends between faces are barely tested. No measured case had a halogen, a precursor or a large ligand, or was on Mo or a silicide.", "Against 9 binding energies of H, O and small molecules on Ru, Rh and Ir, derived from measurements, the mean absolute error was 0.33 eV (29% of the mean size) in rev-vdW-DF2, 0.49 (43%) in r²SCAN+rVV10, 0.33 (29%) in optB88-vdW and 0.29 (25%) in RPBE. In rev-vdW-DF2, all of them were too strong. RPBE's error is mostly that of NH₃ and two alkanes, which it binds too weakly or not at all. In rev-vdW-DF2, 7 differences between them of over 0.2 eV (0.61 on average) were 25% off, and 100% had the right sign. So rev-vdW-DF2 missed our pass mark (0.2 eV and 25%, with differences under 50% off and 85% right in sign). Trends between faces are barely tested. No measured case had a halogen, a precursor or a large ligand, or was on Mo or a compound."], "this_network": {"fragments": 50, "steps": {"with a saddle": 76, "with no saddle on their lowest proposed path": 1, "with an estimated top": 3}, "layers": 13}, "how_steps_are_given": "Each functional's list is the reaction energy and the barrier (electronic, in eV), and log10 of the rate constant per second at 200, 300 and 400 °C. All are for the bare face, and count from reactants that lie apart, so crowding changes them. A rate is the constant times each reactant's coverage, and a landing's is for one site at its dose's pressure. The bonds and the prefactor are rev-vdW-DF2's, and the prefactor goes with the electronic barrier at 300 °C. The lists of fastest steps rank only scissions, chosen transfers and desorption, and not additions or most other reverse steps, which may be faster.", "cycle": {"simulation": "rev-vdW-DF2's at 400 °C", "outcome": "no growth of RuAl, with solid Al2O3 favoured; the co-reactant by itself, from the clean face, goes on depositing its own metal", "route": "A closed route for one unit of film, which doesn't run at any useful rate. It's pieced together from the commonest steps in any of that simulation's cycles, with a preference for taking up a co-reactant and for ordinary by-products.", "net": {"reaction": "Al(CH3)3(g) + RuO4(g) + 9/2 H2(g) → RuAl(s) + C2H6(g) + CH4(g) + 4 H2O(g)", "electronic energy, and free energy at 200, 300 and 400 °C with each gas at 1 bar, in eV": {"rev-vdW-DF2": [-8.96, -7.79, -7.73, -7.65], "r²SCAN+rVV10": [-9.96, -8.79, -8.73, -8.65], "optB88-vdW": [-8.5, -7.33, -7.27, -7.19], "RPBE": [-8.53, -7.36, -7.3, -7.22]}, "agreement": "The functionals agree on the sign at 300 °C, where they differ by up to 1.46 eV, or 19% of its mean size.", "by_other_methods": {"about": "Enthalpy at 298 K, partly from measurement. The gases and the solid's free atoms are in each method, in Gaussians, with rev-vdW-DF2's vibrations. The atoms condense by their elements' measured enthalpies of sublimation (CRC Handbook, 2000), and a compound forms from its elements in rev-vdW-DF2. It has no spin–orbit coupling, whose lowering of a heavy atom would put deposition further downhill. No rate or simulation uses it. Against the tabulated enthalpies of 12 reductions of gaseous halides and oxides by H₂, the mean absolute error was 0.46 eV (20% of the mean size) in ωB97M-V, 0.55 (23%) in ωB97M(2) and 0.35 (15%) in CCSD(T). So ωB97M-V missed our pass mark (0.5 eV and 15%). On the 26 reactions by which the slabs' methods were checked, the mean absolute error was 0.72 eV (21% of the mean size) in ωB97M-V, 0.85 (25%) in ωB97M(2) and 0.32 (9.4%) in CCSD(T). On the 3 that burn ligands, the mean absolute error was 1.68 eV (2.7% of the mean size) in ωB97M-V, 1.68 (2.7%) in ωB97M(2) and 0.32 (2.1%) in CCSD(T) (on the 1 that gave a value). No scored case had Rh or Ir.", "enthalpy_at_25_°C_eV": {"CCSD(T)": -10.33, "ωB97M-V": -11.96, "ωB97M(2)": -9.6}}}, "doses": [{"dose": "RuO4", "sum": "RuO4(g) → Ru(s) + 4 O*", "steps": [{"step": "RuO4(g) → RuO4*", "rev-vdW-DF2": [-7.87, 0.0, 3.8, 3.8, 3.7], "r²SCAN+rVV10": [-8.28, 0.0, 3.8, 3.8, 3.7], "optB88-vdW": [-8.34, 0.0, 3.8, 3.8, 3.7], "RPBE": [-6.24, 0.0, 3.8, 3.8, 3.7]}, {"step": "RuO4* → RuO3* + O*", "rev-vdW-DF2": [-0.16, 0.74, 5.5, 6.9, 7.9], "r²SCAN+rVV10": [-0.05, 0.77, 5.3, 6.7, 7.7], "optB88-vdW": [-0.08, 0.76, 5.3, 6.7, 7.7], "RPBE": [-0.36, 0.73, 5.7, 7.0, 8.0], "bonds_at_the_saddle": "Ru–O 3.14 Å", "log10_prefactor": 13.4}, {"step": "RuO3* → RuO2* + O*", "rev-vdW-DF2": [-0.87, 0.32, 9.9, 10.4, 10.9], "r²SCAN+rVV10": [-1.06, 0.31, 9.9, 10.5, 10.9], "optB88-vdW": [-0.94, 0.31, 10.0, 10.6, 11.0], "RPBE": [-1.14, 0.32, 9.9, 10.5, 10.9], "bonds_at_the_saddle": "Ru–O 2.69 Å", "log10_prefactor": 13.3}, {"step": "RuO2* → RuO* + O*", "note": "Its top isn't a converged saddle, but is held where a learned potential's was.", "rev-vdW-DF2": [0.04, 0.55, 6.6, 7.6, 8.3], "r²SCAN+rVV10": [0.44, 0.9, 2.8, 4.4, 5.6], "optB88-vdW": [-0.05, 0.47, 7.4, 8.3, 8.9], "RPBE": [0.15, 0.71, 4.8, 6.2, 7.1], "log10_prefactor": 12.4}, {"step": "RuO* → Ru(s) + O*, as at a kink, with no saddle by assumption", "reaction_energy_eV": {"rev-vdW-DF2": -1.97, "r²SCAN+rVV10": -2.04, "optB88-vdW": -1.88, "RPBE": -1.68}}]}, {"dose": "Al(CH3)3", "sum": "Ru(s) + Al(CH3)3(g) + H* → RuAl(s) + C2H6(g) + CH4(g)", "steps": [{"step": "Al(CH3)3(g) → Al(CH3)3*", "rev-vdW-DF2": [-1.49, 0.0, 5.0, 4.9, 4.9], "r²SCAN+rVV10": [-1.71, 0.0, 5.0, 4.9, 4.9], "optB88-vdW": [-1.47, 0.0, 5.0, 4.9, 4.9], "RPBE": [-0.55, 0.0, 4.2, 3.4, 2.9]}, {"step": "Al(CH3)3* → Al(CH3)2* + CH3*", "rev-vdW-DF2": [0.43, 0.95, 3.7, 5.4, 6.6], "r²SCAN+rVV10": [0.63, 1.13, 1.8, 3.8, 5.3], "optB88-vdW": [0.37, 0.91, 4.1, 5.8, 6.9], "RPBE": [0.24, 0.85, 4.7, 6.3, 7.3], "bonds_at_the_saddle": "Al–C 3.68 Å", "log10_prefactor": 13.7}, {"step": "Al(CH3)2* → Al(CH3)* + CH3*", "rev-vdW-DF2": [0.34, 0.6, 6.4, 7.4, 8.2], "r²SCAN+rVV10": [0.66, 0.93, 2.8, 4.5, 5.7], "optB88-vdW": [0.33, 0.55, 6.9, 7.9, 8.6], "RPBE": [0.27, 0.68, 5.5, 6.7, 7.6], "bonds_at_the_saddle": "Al–C 3.56 Å", "log10_prefactor": 12.7}, {"step": "Al(CH3)* + H* → Al* + CH4*", "rev-vdW-DF2": [-0.24, 1.43, -1.7, 1.0, 2.8], "r²SCAN+rVV10": [-0.29, 1.4, -1.4, 1.2, 3.0], "optB88-vdW": [-0.21, 1.51, -2.6, 0.2, 2.2], "RPBE": [-0.46, 1.41, -1.5, 1.1, 3.0], "bonds_at_the_saddle": "Al–C 2.33 Å, C–H 1.48 Å", "log10_prefactor": 13.5}, {"step": "2 CH3* → C2H6*", "rev-vdW-DF2": [0.29, 2.75, -15.9, -10.7, -7.1], "r²SCAN+rVV10": [0.14, 2.68, -15.1, -10.1, -6.6], "optB88-vdW": [0.4, 2.81, -16.5, -11.3, -7.6], "RPBE": [0.23, 2.67, -15.0, -10.0, -6.5], "bonds_at_the_saddle": "C–C 2.35 Å", "log10_prefactor": 13.4}, {"step": "C2H6* → C2H6(g)", "rev-vdW-DF2": [0.2, 0.2, 11.9, 12.1, 12.2], "r²SCAN+rVV10": [0.21, 0.21, 11.8, 12.0, 12.1], "optB88-vdW": [0.25, 0.25, 11.4, 11.7, 11.8], "RPBE": [-0.08, 0.0, 13.0, 13.1, 13.1], "log10_prefactor": 13.9}, {"step": "CH4* → CH4(g)", "rev-vdW-DF2": [0.12, 0.12, 11.4, 11.5, 11.4], "r²SCAN+rVV10": [0.13, 0.13, 11.3, 11.4, 11.4], "optB88-vdW": [0.15, 0.15, 11.1, 11.2, 11.2], "RPBE": [-0.04, 0.0, 13.0, 12.8, 12.6], "log10_prefactor": 12.5}, {"step": "Ru(s) + Al* → RuAl(s)", "reaction_energy_eV": {"rev-vdW-DF2": -2.03, "r²SCAN+rVV10": -2.45, "optB88-vdW": -1.98, "RPBE": -2.0}}]}, {"dose": "H2", "sum": "9/2 H2(g) + 4 O* → 4 H2O(g) + H*", "steps": [{"step": "H2(g) → H2*", "times": "9/2", "rev-vdW-DF2": [-0.05, 0.0, 5.8, 5.7, 5.7], "r²SCAN+rVV10": [-0.04, 0.0, 5.8, 5.7, 5.7], "optB88-vdW": [-0.06, 0.0, 5.8, 5.7, 5.7], "RPBE": [0.01, 0.01, 5.8, 5.7, 5.7]}, {"step": "H2* + O* → OH* + H*", "times": "9/2", "rev-vdW-DF2": [-0.41, 0.22, 7.2, 7.5, 7.7], "r²SCAN+rVV10": [-0.45, 0.17, 7.7, 7.9, 8.1], "optB88-vdW": [-0.36, 0.28, 6.5, 7.0, 7.3], "RPBE": [-0.41, 0.35, 5.8, 6.4, 6.8], "bonds_at_the_saddle": "H–H 0.90 Å, H–O 1.47 Å", "log10_prefactor": 9.5}, {"step": "OH* → H* + O*", "times": "1/2", "rev-vdW-DF2": [0.07, 0.96, 4.2, 5.7, 6.7], "r²SCAN+rVV10": [0.29, 1.02, 3.5, 5.1, 6.2], "optB88-vdW": [-0.07, 0.99, 3.8, 5.4, 6.5], "RPBE": [0.08, 1.03, 3.4, 5.0, 6.2], "bonds_at_the_saddle": "O–H 1.38 Å", "log10_prefactor": 14.1}, {"step": "OH* + H* → H2O*", "times": "4", "rev-vdW-DF2": [0.96, 1.34, -0.8, 1.7, 3.4], "r²SCAN+rVV10": [0.75, 1.18, 0.9, 3.1, 4.6], "optB88-vdW": [1.12, 1.5, -2.6, 0.2, 2.1], "RPBE": [0.93, 1.39, -1.4, 1.2, 3.0], "bonds_at_the_saddle": "O–H 1.27 Å", "log10_prefactor": 13.4}, {"step": "H2O* → H2O(g)", "times": "4", "rev-vdW-DF2": [0.6, 0.6, 9.6, 10.5, 11.1], "r²SCAN+rVV10": [0.69, 0.69, 8.6, 9.7, 10.4], "optB88-vdW": [0.6, 0.6, 9.6, 10.5, 11.1], "RPBE": [0.29, 0.29, 12.9, 13.1, 13.1], "log10_prefactor": 15.8}]}]}, "competing_reactions": {"fastest_steps_of_each_reactant_and_ligand": {"RuO4*": [{"step": "RuO4* → RuO3* + O*", "values": "as above"}, {"step": "RuO4* → RuO4(g)", "rev-vdW-DF2": [7.87, 7.87, -65.1, -50.6, -40.4], "r²SCAN+rVV10": [8.28, 8.28, -69.4, -54.2, -43.5], "optB88-vdW": [8.34, 8.34, -70.1, -54.7, -43.9], "RPBE": [6.24, 6.24, -47.7, -36.2, -28.2], "log10_prefactor": 18.7}], "Al(CH3)3*": [{"step": "Al(CH3)3* → Al(CH3)3(g)", "rev-vdW-DF2": [1.49, 1.49, 3.7, 6.3, 8.1], "r²SCAN+rVV10": [1.71, 1.71, 1.4, 4.4, 6.5], "optB88-vdW": [1.47, 1.47, 3.9, 6.5, 8.2], "RPBE": [0.55, 0.55, 13.0, 13.1, 13.1], "log10_prefactor": 19.4}, {"step": "Al(CH3)3* → Al(CH3)2* + CH3*", "values": "as above"}], "H2*": [{"step": "H2* → H2(g)", "rev-vdW-DF2": [0.05, 0.05, 11.7, 11.7, 11.6], "r²SCAN+rVV10": [0.04, 0.04, 11.8, 11.7, 11.6], "optB88-vdW": [0.06, 0.06, 11.6, 11.6, 11.5], "RPBE": [-0.01, 0.0, 12.3, 12.1, 12.0], "log10_prefactor": 12.1}, {"step": "H2* + O* → OH* + H*", "values": "as above"}, {"step": "H2* → 2 H*", "rev-vdW-DF2": [-0.34, 0.86, 1.5, 2.9, 3.9], "r²SCAN+rVV10": [-0.15, 0.84, 1.6, 3.0, 4.0], "optB88-vdW": [-0.44, 0.91, 0.9, 2.4, 3.4], "RPBE": [-0.33, 0.98, 0.2, 1.8, 3.0], "bonds_at_the_saddle": "H–H 1.11 Å", "log10_prefactor": 10.4}], "CH3*": [{"step": "CH3* → CH2* + H*", "rev-vdW-DF2": [0.78, 1.94, -7.1, -3.8, -1.4], "r²SCAN+rVV10": [1.02, 2.0, -7.7, -4.3, -1.8], "optB88-vdW": [0.7, 2.04, -8.2, -4.7, -2.2], "RPBE": [0.83, 2.09, -8.7, -5.1, -2.5], "bonds_at_the_saddle": "C–H 1.45 Å", "log10_prefactor": 13.3}, {"step": "CH3* → CH3(g)", "rev-vdW-DF2": [2.35, 2.35, -8.4, -4.3, -1.4], "r²SCAN+rVV10": [2.12, 2.12, -5.9, -2.2, 0.3], "optB88-vdW": [2.38, 2.38, -8.7, -4.5, -1.6], "RPBE": [2.03, 2.03, -5.0, -1.5, 1.0], "log10_prefactor": 16.4}]}, "the_precursor_alone": {"about": "One dose and purge of the precursor on the clean face at 400 °C, in rev-vdW-DF2's simulation.", "gases_given_off_less_taken_up_per_nm2": {"RuO4(g)": -5.8, "RuO3(g)": 0.018}, "left_on_each_nm2": {"O*": 23, "AlO*": 0.58}, "one_of_its_routes": "RuO4(g) → Ru(s) + 4 O*", "steps": [{"step": "RuO4(g) → RuO4*", "values": "as above"}, {"step": "RuO4* → RuO3* + O*", "values": "as above"}, {"step": "RuO3* → RuO2* + O*", "values": "as above"}, {"step": "RuO2* → RuO* + O*", "values": "as above"}, {"step": "RuO* → Ru(s) + O*, as at a kink, with no saddle by assumption", "values": "as above"}]}, "by_thermodynamics": {"about": "Each reactant's most favourable overall reaction by itself or with the film, whatever its rate, among the calculated solids and this network's gases, by rev-vdW-DF2's free energy at 300 °C.", "RuO4": {"reaction": "8/3 RuAl(s) + RuO4(g) → 4/3 Al2O3(s) + 11/3 Ru(s)", "electronic energy, and free energy at 200, 300 and 400 °C with each gas at 1 bar, in eV": {"rev-vdW-DF2": [-14.75, -13.43, -13.17, -12.92], "r²SCAN+rVV10": [-15.98, -14.67, -14.41, -14.16], "optB88-vdW": [-15.32, -14.0, -13.75, -13.49], "RPBE": [-11.59, -10.28, -10.02, -9.76]}, "agreement": "The functionals agree on the sign at 300 °C, where they differ by up to 4.39 eV, or 34% of its mean size."}, "Al(CH3)3": {"reaction": "2 RuAl(s) + Al(CH3)3(g) → Ru2Al3(s) + 3/4 C(s) + 9/4 CH4(g)", "electronic energy, and free energy at 200, 300 and 400 °C with each gas at 1 bar, in eV": {"rev-vdW-DF2": [-2.11, -2.4, -2.47, -2.52], "r²SCAN+rVV10": [-2.29, -2.58, -2.64, -2.7], "optB88-vdW": [-1.95, -2.24, -2.3, -2.36], "RPBE": [-1.98, -2.27, -2.34, -2.4]}, "agreement": "The functionals agree on the sign at 300 °C, where they differ by up to 0.34 eV, or 14% of its mean size."}, "H2": "none"}, "decomposition_in_the_gas": {"method": "Single points in Gaussian bases in our DFT code, on PBE0-D3(BJ) structures, for the single steps that a search with the learned potential OrbMol-v2 found likeliest. Saddles have transition-state theory's rates, and bonds that break without one a ceiling, from rejoining at every collision. The rates are for 10 Pa of the vapour in 100 Pa of N2, and are forward ones alone, so less is lost where the products rejoin. Surfaces, chains and routes of several steps aren't counted, and can be far faster. Against 5 measured rates of silanes' and aluminium alkyls' eliminations at high pressure, the rates were off by a mean factor of 18.1 in ωB97M-V, 19.8 in PBE0-D3(BJ) and 86.0 in r²SCAN-D4. As free-energy barriers, in ωB97M-V, 8 differences between them of over 0.2 eV (0.68 on average) were 29% off, and 100% had the right sign. So ωB97M-V missed our pass mark (tenfold, with differences under 50% off and 85% right in sign). No transition metal's rate was checked, nor the slowing at low pressure. These rates aren't in the simulation.", "RuO4": {"fastest_at_400_°C": "RuO4 → RuO3 + O", "doubts": ["Some of these results are doubtful; see the notes after them."], "log10 of a ceiling on the calculated channels' forward rate per second at 200, 300 and 400 °C": {"ωB97M-V": [-20.2, -14.3, -10.3], "PBE0-D3(BJ)": [-25.2, -18.4, -13.7], "r²SCAN-D4": [-33.4, -25.1, -19.3], "ωB97M(2)": [-27.5, -20.3, -15.3], "CCSD(T)": [-25.0, -18.2, -13.6]}, "notes_on_the_results": {"doubts": ["The total lacks RuO4 → RuO2 + O2, which has no rate but may be faster."]}}, "Al(CH3)3": {"fastest_at_400_°C": "Al(CH3)3 → Al(CH3)2 + CH3", "log10 of a ceiling on the calculated channels' forward rate per second at 200, 300 and 400 °C": {"ωB97M-V": [-21.6, -14.8, -9.9], "PBE0-D3(BJ)": [-18.9, -12.6, -8.1], "r²SCAN-D4": [-17.6, -11.4, -7.1], "ωB97M(2)": [-21.1, -14.3, -9.6], "CCSD(T)": [-20.3, -13.7, -9.0]}}, "H2": {"fastest_at_400_°C": "H2 → 2 H", "log10 of a ceiling on the calculated channels' forward rate per second at 200, 300 and 400 °C": {"ωB97M-V": [-39.8, -31.6, -25.8], "PBE0-D3(BJ)": [-38.0, -30.1, -24.5], "r²SCAN-D4": [-39.4, -31.3, -25.6], "ωB97M(2)": [-39.8, -31.6, -25.8], "CCSD(T)": [-40.2, -31.9, -26.1]}}}}, "simulated_growth": {"about": "Simulated every 25 °C. Growth is the metal's atoms a nm² in the last cycle, and counts from 0.15. It's unlimited, as in chemical vapour deposition, if it's over 30 or if a dose of the precursor by itself still deposits over a quarter as much after 200 to 1,900 s of it, on the shared steps, which lack any traps or routes that this cycle's add. That deposit may then still be changing, by tenfold or more. What one reactant deposits otherwise is named at about that share, and etching is a net loss of the metal. Such rates assume an endless supply of gas. Self-limited growth needn't be saturated, since the cycle may clear the residues that stop a reactant by itself. A window is where growth is self-limited, the metal's share of the deposit is within 9 at.% of the film's, the precursor doesn't go on depositing with its residues, and no foreign solid is named. One is named only if it's favoured at the end of every dose (in unlimited growth, of the precursor's), among the elements and the incomplete set of compounds, nearly all binary, that were calculated. The face also has to hold over one atom a nm² of each of its foreign elements, even if only in whole ligands, so a solid may be favoured within a window too. Of several, the one that gains most for each of its atoms is named, though another may be more stable. All four functionals put every checked deposition from a halide, a carbonyl or RuO4 too far uphill, by about half of its enthalpy's mean size, so a lack of growth, or etching, may be false even where they agree.", "doubt": "RuO3 leaves as fast as its vapour pressure in the model allows at 425 to 475 °C in rev-vdW-DF2. That rate is an upper bound, and the pressure can be several powers of ten off, so any etching, onset or end of growth there is unsure. Near or below the simulated amounts of O*, DFT's layers rebuild the face or react, so their saturation is unsure, and a real face may go on reacting.", "rev-vdW-DF2": {"outcomes": {"50 to 325 °C": "no growth of RuAl, with solid Al2O3 favoured", "350 to 575 °C": "no growth of RuAl, with solid Al2O3 favoured; the co-reactant by itself, from the clean face, goes on depositing its own metal", "600 to 625 °C": "growth, off the film's composition, with solid Al2O3 favoured; the co-reactant by itself, from the clean face, goes on depositing its own metal", "650 °C": "growth, off the film's composition; the co-reactant by itself, from the clean face, goes on depositing its own metal"}, "°C": [100, 150, 200, 250, 300, 350, 400], "Ru in a cycle": [0, 0, 0, 0, 0, 0.0052, 0.0087], "Al in a cycle": [0, 0, 0, 0, -0.016, -0.01, 0], "Ru from the precursor alone": [0, 0, 0, 0, 0, 0.013, 0], "atoms from Al(CH3)3 alone, in one dose after a long exposure of the clean face": [0, 0, 0.0089, 0, 0.028, 0.36, 3.6], "still_changing_in_the_last_cycle": "325 to 350 and 600 to 625 °C", "at_400_°C_where_the_cycles_give_no_growth": {"left_on_each_nm2": {"O*": 23, "AlO*": 4.7}, "most_limiting_step": "OH* + H* → H2O*, in the dose and purge of H2. Its barrier on the bare face is 1.34 eV. Made ten times faster both ways, it raises the growth a few cycles later from 0.0087 to 0.057, the most of 5 tried that pile up no residue. Over the last 20 of 200 more cycles the mean growth is 0.064 with that haste, and 0.0087 without."}}, "r²SCAN+rVV10": {"outcomes": {"50 to 250 °C": "no growth of RuAl, with solid Al2O3 favoured", "275 to 525 °C": "no growth of RuAl, with solid Al2O3 favoured; the co-reactant by itself, from the clean face, goes on depositing its own metal", "550 to 650 °C": "growth, off the film's composition, with solid Al2O3 favoured; the co-reactant by itself, from the clean face, goes on depositing its own metal"}, "°C": [100, 150, 200, 250, 300, 350, 400], "Ru in a cycle": [0, 0, 0, 0, 0, 0.0058, 0.016], "Al in a cycle": [0, 0, 0, 0, 0, 0, 0], "Ru from the precursor alone": [0.013, 0, 0.019, 0, 0, 0, 0], "atoms from Al(CH3)3 alone, in one dose after a long exposure of the clean face": [0, 0, 0.0057, 0.021, 0.77, 8.5, 66], "still_changing_in_the_last_cycle": "550 °C", "at_400_°C_where_the_cycles_give_no_growth": {"left_on_each_nm2": {"O*": 23}, "most_limiting_step": "OH* + H* → H2O*, in the dose and purge of H2. Its barrier on the bare face is 1.18 eV. Made ten times faster both ways, it raises the growth a few cycles later from 0.016 to 0.038, the most of 6 tried that pile up no residue. Over the last 20 of 200 more cycles the mean growth is 0.038 with that haste, and 0.016 without."}}, "optB88-vdW": {"outcomes": {"50 to 325 °C": "no growth of RuAl, with solid Al2O3 favoured", "350 to 650 °C": "no growth of RuAl, with solid Al2O3 favoured; the co-reactant by itself, from the clean face, goes on depositing its own metal"}, "°C": [100, 150, 200, 250, 300, 350, 400], "Ru in a cycle": [0.011, 0, 0, 0, 0.0055, 0, 0], "Al in a cycle": [0, 0, 0, 0, -0.022, 0, 0], "Ru from the precursor alone": [0, 0.013, 0, 0, 0, 0.016, 0], "atoms from Al(CH3)3 alone, in one dose after a long exposure of the clean face": [0, 0, 0.0087, 0, 0.0085, 0.28, 2.8], "still_changing_in_the_last_cycle": "325 °C", "at_400_°C_where_the_cycles_give_no_growth": {"left_on_each_nm2": {"O*": 23, "AlO*": 5.5}, "most_limiting_step": "OH* + H* → H2O*, in the dose and purge of H2. Its barrier on the bare face is 1.50 eV. Made ten times faster both ways, it raises the growth a few cycles later from 3.8e-05 to 0.0034, the most of 8 tried that pile up no residue. Over the last 20 of 200 more cycles the mean growth is 0.0034 with that haste, and 3.8e-05 without."}}, "RPBE": {"outcomes": {"50 to 375 °C": "no growth of RuAl, with solid Al2O3 favoured", "400 to 550 °C": "no growth of RuAl, with solid Al2O3 favoured; the co-reactant by itself, from the clean face, goes on depositing its own metal", "575 to 650 °C": "self-limited growth, off the film's composition"}, "°C": [100, 150, 200, 250, 300, 350, 400], "Ru in a cycle": [0, 0, 0, 0, 0, 0, 0], "Al in a cycle": [0, 0, 0, 0, -0.028, -0.012, 0], "Ru from the precursor alone": [0, 0, 0, 0, 0, 0, 0], "atoms from Al(CH3)3 alone, in one dose after a long exposure of the clean face": [0, 0, 0, 0.021, 0.059, 0.11, 0.18], "still_changing_in_the_last_cycle": "325 to 350 °C", "where_the_film_loses_almost_only_Al,_which_can't_last": "275 to 300 °C", "at_400_°C_where_the_cycles_give_no_growth": {"left_on_each_nm2": {"O*": 23, "AlO*": 4.4}}}, "rev-vdW-DF2, if every adsorbate crowds every other": {"50 to 325 °C": "no growth of RuAl, with solid Al2O3 favoured", "350 to 650 °C": "no growth of RuAl, with solid Al2O3 favoured; the co-reactant by itself, from the clean face, goes on depositing its own metal"}}, "one_simulated_cycle": {"about": "Cycle 100 of rev-vdW-DF2's simulation at 400 °C, on each nm². Only the largest amounts are given.", "doses": [{"dose": "RuO4", "gases_given_off_less_taken_up": {"RuO4(g)": -0.026, "RuO3(g)": 0.018}, "left_after_its_purge": {"O*": 23, "AlO*": 4.7}, "change_in_solids": {"Ru(s)": 0.06, "RuAl(s)": -0.052}}, {"dose": "Al(CH3)3", "gases_given_off_less_taken_up": {}, "left_after_its_purge": {"O*": 23, "AlO*": 4.7}, "change_in_solids": {}}, {"dose": "H2", "gases_given_off_less_taken_up": {"H2(g)": -0.053, "H2O(g)": 0.053}, "left_after_its_purge": {"O*": 23, "AlO*": 4.7}, "change_in_solids": {"Ru(s)": -0.052, "RuAl(s)": 0.052}}]}, "simulated_window_up_to_400_°C": {"rev-vdW-DF2": "none", "r²SCAN+rVV10": "none", "optB88-vdW": "none", "RPBE": "none", "agreement": "No functional has one.", "rev-vdW-DF2, if every adsorbate crowds every other": "none"}}